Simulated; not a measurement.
{"title": "A matched pair for the selective deposition of HfO₂: Hf(MeCp)₂Me₂, with no inhibitor, on Cu(111) and on Ta₂O₅", "precursor": "Hf(MeCp)₂Me₂ [dimethylbis(methylcyclopentadienyl)hafnium]", "series": ["Selective deposition: each precursor, with no inhibitor, on two surfaces. The first is bare Cu(111), and the second is amorphous Ta₂O₅ with 4.7 OH per nm²", "Selective deposition: Hf(MeCp)₂Me₂ [dimethylbis(methylcyclopentadienyl)hafnium], with no inhibitor, on two surfaces. The first is bare Cu(111), and the second is each member in turn"], "method": "Plane-wave PAW DFT, on periodic slabs. Learned potentials quenched any glass and proposed the poses and paths, and r²SCAN+rVV10 refined the lowest, so it gives the structures, bond lengths and charges. The other functionals' energies are single points on those structures, with hybrids only where the slab has a gap. A lower pose or path may exist, and only a few sorts of first reaction were searched.", "known_errors": "Such calculations failed our test of whether they predict a measured selectivity. A kinetic rule, which we fixed beforehand, turned their energies into a call of growth on one surface, on the other, or with no selectivity. It was right for 22 of 50 published cases (44%), where always saying “no selectivity” is right for 25. Of the 25 selective cases it got 6 and had 3 backwards, and it called 9 of the other 25 selective. Where all the functionals agreed it was right for 19 of 38. On 24 further cases it got 11, as does that same guess. This tests the slabs, the energies and that rule together, and says nothing of any one energy's accuracy. The simpler comparisons of rates that are given here weren't tested themselves, and neither they nor the methods' agreement should be read as a forecast of whether or where a film grows. Each surface is one small, ideal patch, which is taken to stay as it is. A rate is that of the most reactive site that was found, however scarce, so a face with few such sites can seem as reactive as one with many. Steps, grain boundaries, dirt, later reactions, the precursor's decomposition in the gas and the growth of nuclei are left out, so a ratio of first steps' rates isn't a film's selectivity. This method's transition states missed our check against measurements: r²SCAN+rVV10 put 18 of 19, mostly of small molecules on silicon and metals, lower against the gas than experiments do, and was off by 0.38 eV on average (76% of their mean size, or 3.7 decades in a rate at 250 °C), and rev-vdW-DF2 by 0.30 eV (59%). A second check judged r²SCAN+rVV10's mean errors by pass marks that we fixed beforehand. Its measurements are mostly of small molecules, and its desorptions mostly of weakly bound ones, near 200 K. The 55 free-energy barriers to desorption from metals were 22% off, mostly too high, which passes, but is no better than guessing one value for all (rev-vdW-DF2 was 30% off, mostly too low, and misses). Without Au and Ag r²SCAN+rVV10's error is 32%, which would miss. The 31 on bare oxides and graphite were 18% off, which passes (rev-vdW-DF2 was 29% off, and misses). The 20 prefactors of desorption were 1.5 decades off, mostly too high, which only just passes, but is no better than guessing one value for all. The 16 free-energy barriers to a first reaction on metals were 26% off, mostly too low, which misses (rev-vdW-DF2 was 26% off, mostly too low, and misses). The 14 free-energy barriers to a layer's decomposition on metals were 51% off, mostly too high, which misses, and is no better than guessing one value for all (rev-vdW-DF2 was 50% off, and misses). The worst was four times too high, in a perfect layer that left its fragments no free site, and 3 more layers gave no value. The 10 chances that a precursor reacts at a collision were 4.2 decades off, too high in 8, which misses, and is no better than guessing one value for all (rev-vdW-DF2 was 4.0 decades off, too high in 8, and misses). About half of those references are our estimates from the dose that saturates a face, whereas the calculation is for its best site. The 12 chances that H₂ or CH₄ reacts at a collision with a metal were 1.6 decades off, too high in 12, which passes (rev-vdW-DF2 was 1.0 decades off, too high in 10, and passes). The 43 full layers' densities were 27% off, which misses. On metals the outcome was right for 42 of 43 molecules that react on heating, and 18 of 27 that leave whole, which misses. Another 5 of its slowest cases hadn't ended. No rate was checked for a precursor of Mo, Ru or Hf, on a native oxide, or for any precursor on a layer. The Ta₂O₅ slab isn't in its lowest form. The values here count from the slab as it was prepared, unless they say otherwise.", "definitions": "Energies are electronic ones, in eV, with no zero-point term. A binding energy, a top and a reaction energy count from the surface and the molecule apart, and are negative where they lie lower. A reaction's top is its highest saddle, or what stands in for one, and its products may lie higher still. Its barrier is that top above the whole molecule's bound state, as it's given. No barrier was searched between that state and the gas or a path's start, so the desorption barrier is taken as the binding's size. A reaction's values are those of the site where its path was followed, and its product may lie lower at another. A table of the fastest reaction's rates takes each method's own fastest at each temperature. A star marks what is bound to the surface, and ·H a molecule or ligand that has taken up a hydrogen.", "rates": {"about": "Rates are by transition-state theory, from each named method's energies on r²SCAN+rVV10's structures, with a value for each temperature. The spread is the range of the methods' logarithms. rev-vdW-DF2 and optB88-vdW are close kin, so their agreement shows little. Gases are ideal, with their translation, rigid rotation, symmetry number and spin. Calculated vibrations are r²SCAN+rVV10's harmonic ones, of the whole molecule and of the surface's light atoms that it engages. A small imaginary one counts as real, and any under 50 cm⁻¹ is raised to that. Estimated vibrations come from a rule of ours, which turns a gas's rigid motions into soft vibrations and is fitted to calculated ones, so their prefactors are only typical ones. On 919 calculated states, most of them outside that fit, it misses the free energy's thermal part by 12% on average (about 13-fold in a rate at 280 °C), and by far more with bulky ligands, so it's shifted to match a like calculated state where there is one. Every site is taken to cover 0.2 nm², to match the calculated one, to ignore its neighbours and to trap each molecule that strikes it while it's empty. Desorption follows from that by detailed balance. “At once” marks a constant over kT/h, about 10¹³ s⁻¹, where this theory fails and no spread is given. A reaction's rate is how fast an unreacted site is converted for good, if that were its only reaction. A product can fall back until its by-product leaves, or until a further step uses it up, which is assumed to take a second. Only the time that a site spends unreacted is counted, so a rate can exceed that step's. An H atom that splits off an arriving molecule on a metal is assumed not to return. The rate includes the wait for a molecule, so it can't exceed the collisions, and methods that all reach that limit may still differ on the barrier. Tunnelling, other conformers and a weakly bound molecule's free gliding are left out, so the spread isn't the whole error. These are single steps on an ideal face, and not rates of growth.", "celsius": [150, 250, 350], "pressures_Pa": {"precursor": 10}}, "surfaces": {"Cu(111)": {"is": "bare Cu(111)", "work_function_eV": {"r²SCAN+rVV10": 4.94}}, "Ta₂O₅": {"is": "amorphous Ta₂O₅ with 4.7 OH per nm²", "note": "This is one patch of 1.3 nm² of one glass, whose sites differ from each other and from other patches'.", "slab's_band_edges_from_the_vacuum_eV": {"r²SCAN+rVV10": {"highest_filled": -6.63, "lowest_empty": -2.87}, "HSE06-D3(BJ)": {"highest_filled": -7.41, "lowest_empty": -2.54}}}}, "precursor_on_the_clean_surfaces": {"Cu(111)": {"cell": "1.48 nm², 108 atoms before the gas, 3×3 k-points and 510 eV", "whole_molecule": {"held_by": "no bond or hydrogen bond, going by distances", "shortest_distances_Å": {"its H to the face's Cu": 2.05}, "bader_charge_of_the_bound_molecule_e": 0.04, "binding_energy_eV": {"r²SCAN+rVV10": -1.14, "rev-vdW-DF2": -0.84, "optB88-vdW": -1.02, "spread": "0.30 eV (26%)"}, "vibrations": "calculated", "desorption": {"log10_prefactor_per_second_at_250_C": 17.0, "log10_rate_constant_per_second": {"r²SCAN+rVV10": [4.0, 6.5, 8.2], "rev-vdW-DF2": [7.6, 9.4, 10.6], "optB88-vdW": [5.4, 7.7, 9.1], "spread": [3.6, 2.9, 2.4]}}}, "fastest_reaction_by_r²SCAN+rVV10_at_250_C": {"equation": "Hf(MeCp)₂Me₂ → C₁₄H₁₉Hf* + H*, by C–H scission", "doubts": ["Some of these results are doubtful; see the notes after them."], "sort": "scission of one of its C–H bonds", "lengths_at_its_top_Å": {"C–H, parting": 1.65}, "bader_charge_of_the_gas's_atoms_at_its_end_e": -0.73, "barrier_eV": {"r²SCAN+rVV10": 1.26, "rev-vdW-DF2": 1.38, "optB88-vdW": 1.51, "spread": "0.25 eV (20%)"}, "top_eV": {"r²SCAN+rVV10": 0.11, "rev-vdW-DF2": 0.54, "optB88-vdW": 0.49, "spread": "0.43 eV (391%)"}, "reaction_energy_eV": {"r²SCAN+rVV10": -0.95, "rev-vdW-DF2": -0.36, "optB88-vdW": -0.43, "spread": "0.59 eV (62%)"}, "vibrations": "calculated", "log10_prefactor_per_second_at_250_C": 12.7, "notes_on_the_results": {"doubts": ["By r²SCAN+rVV10 at 250 °C its H could return within a second, so its rate holds only if that H is carried off.", "Its reaction energy is that of a lower form of the product, to which no way was calculated."]}}, "log10_rate_of_the_fastest_reaction_per_site_per_second": {"r²SCAN+rVV10": [-0.9, -0.5, -0.5], "rev-vdW-DF2": [-5.5, -4.6, -3.9], "optB88-vdW": [-5.0, -4.1, -3.5], "spread": [4.6, 4.1, 3.4]}, "other_reactions": [{"equation": "Hf(MeCp)₂Me₂ → Hf(MeCp)₂Me* + Me*", "r²SCAN+rVV10": {"top_eV": -0.47, "reaction_energy_eV": -1.13}, "notes_on_the_results": {"doubts": ["At 250 °C its product mostly falls back."]}}, {"equation": "Hf(MeCp)₂Me₂ → Hf(MeCp)Me₂* + MeCp*", "doubts": ["Some of these results are doubtful; see the notes after them."], "r²SCAN+rVV10": {"top_eV": 0.12, "reaction_energy_eV": -1.25}, "notes_on_the_results": {"doubts": ["Its saddle is very loose, or another motion's.", "Its reaction energy is that of a lower form of the product, to which no way was calculated."]}}]}, "Ta₂O₅": {"cell": "1.27 nm², 102 atoms before the gas, 1×1 k-points and 540 eV", "whole_molecule": {"held_by": "1 bond between its C and the face's Ta", "shortest_distances_Å": {"its C to the face's Ta": 2.66}, "bader_charge_of_the_bound_molecule_e": 0.14, "binding_energy_eV": {"r²SCAN+rVV10": -1.45, "rev-vdW-DF2": -1.21, "optB88-vdW": -1.59, "HSE06-D3(BJ)": -1.69, "ωB97M-V": -1.55, "spread": "0.48 eV (33%)"}, "vibrations": "calculated", "desorption": {"log10_prefactor_per_second_at_250_C": 18.4, "log10_rate_constant_per_second": {"r²SCAN+rVV10": [2.6, 5.7, 7.7], "rev-vdW-DF2": [5.5, 8.0, 9.6], "optB88-vdW": [1.0, 4.3, 6.6], "HSE06-D3(BJ)": [-0.2, 3.3, 5.7], "ωB97M-V": [1.5, 4.8, 6.9], "spread": [5.7, 4.7, 3.9]}}}, "fastest_reaction_by_r²SCAN+rVV10_at_250_C": {"equation": "O–H* + Hf(MeCp)₂Me₂ → O–Hf(MeCp)₂Me* + CH₄", "doubts": ["Some of these results are doubtful; see the notes after them."], "sort": "exchange of its Me with the face's O–H", "lengths_at_its_top_Å": {"O–H, parting": 1.18, "Hf–C, parting": 2.35, "H–C, forming": 1.45, "Hf–O, forming": 3.47}, "barrier_eV": {"r²SCAN+rVV10": 0.4, "rev-vdW-DF2": 0.35, "optB88-vdW": 0.4, "HSE06-D3(BJ)": 0.46, "ωB97M-V": 0.55, "spread": "0.20 eV (50%)"}, "top_eV": {"r²SCAN+rVV10": -1.05, "rev-vdW-DF2": -0.87, "optB88-vdW": -1.19, "HSE06-D3(BJ)": -1.23, "ωB97M-V": -1.0, "spread": "0.36 eV (34%)"}, "reaction_energy_with_the_by_product_in_the_gas_eV": {"r²SCAN+rVV10": -2.98, "rev-vdW-DF2": -2.8, "optB88-vdW": -3.09, "HSE06-D3(BJ)": -3.19, "ωB97M-V": -3.04, "spread": "0.39 eV (13%)"}, "desorption_barrier_of_the_by_product_eV": {"r²SCAN+rVV10": 0.25, "rev-vdW-DF2": 0.22, "optB88-vdW": 0.32, "HSE06-D3(BJ)": 0.28, "ωB97M-V": 0.27, "spread": "0.10 eV (40%)"}, "vibrations": "calculated", "log10_prefactor_per_second_at_250_C": 12.1, "notes_on_the_results": {"doubts": ["One of its bonds parts where no saddle was located, so its saddle is that of another stage."]}}, "log10_rate_of_the_fastest_reaction_per_site_per_second": {"r²SCAN+rVV10": [4.1, 4.1, 4.0], "rev-vdW-DF2": [4.1, 4.1, 3.9], "optB88-vdW": [4.1, 4.1, 4.0], "HSE06-D3(BJ)": [4.1, 4.1, 4.0], "ωB97M-V": [4.1, 4.1, 4.0], "spread": [0.0, 0.0, 0.1]}, "other_reactions": [{"equation": "Hf(MeCp)₂Me₂ → Hf(MeCp)₂Me* + Me*", "r²SCAN+rVV10": {"reaction_energy_eV": -1.76}, "notes_on_the_results": {"doubts": ["No path was found."]}}, {"equation": "O–H* + Hf(MeCp)₂Me₂ → O–Hf(MeCp)Me₂* + MeCpH", "r²SCAN+rVV10": {"top_eV": -0.12, "reaction_energy_with_the_by_product_in_the_gas_eV": -0.73}}]}}, "comparison": {"about": "These are calculated steps on ideal slabs, and no forecast of whether or where a film grows, even where the methods agree. A rule that we built on such steps called 22 of 50 published cases of selective deposition rightly (44%), where always saying “no selectivity” gets 25. What follows comes from the same states as the rates above. The precursor's uptake is how often an empty site gains it for at least a second. Where the bound molecule stays that long, every collision is assumed to count, less any that a calculated saddle before that state turns back. Otherwise it's the collisions times the chance of its likeliest reaction that leaves its central atom there. It has a range where a product can fall back or carry that atom off, or where the whole molecule, if it ignored its neighbours, would fill most sites but leaves within a second, as the further step that uses that state up takes a second or no time. Where r²SCAN+rVV10 has a by-product leave within that second, its calculated exit is the further step, and gives no range.", "log10_of_the_precursor's_uptake_on_Cu(111)_over_that_on_Ta₂O₅": {"r²SCAN+rVV10": ["-4.6 to 0.0", "-4.6 to -2.1", "-4.5 to -2.8"], "rev-vdW-DF2": ["-9.7 to -6.5", "-8.7 to -6.5", "-7.8 to -6.3"], "optB88-vdW": ["-9.1 to -5.6", "-8.2 to -5.7", "-7.5 to -5.8"], "spread": [6.5, 4.4, 3.5]}, "at_250_C": "By r²SCAN+rVV10, on Cu(111) the precursor is taken up by reacting (Hf(MeCp)₂Me₂ → C₁₄H₁₉Hf* + H*, by C–H scission), at about 10^0 s⁻¹, or at about 10^2 s⁻¹ if the product of another path (Hf(MeCp)₂Me₂ → Hf(MeCp)₂Me* + Me*), which can fall back, is used up at once. On Cu(111) that holds only if the H that it loses doesn't return. On Ta₂O₅ the precursor is taken up by reacting (O–H* + Hf(MeCp)₂Me₂ → O–Hf(MeCp)₂Me* + CH₄), at about 10^4 s⁻¹. On Ta₂O₅ part of that reaction's way has no calculated top, so the rate may be too high. Its calculated uptake is at least tenfold faster on Ta₂O₅ by all 3 methods."}, "run_times": {"about": "Measured hours of all the calculations that this pair draws on, most of which other records share. A card is a GPU.", "programs": ["dft", "dft", "PET-MAD-S 1.6.0", "dft-python", "simple-dftd3 1.7"], "r²SCAN+rVV10": {"core_hours": 2420.62}, "rev-vdW-DF2": {"core_hours": 129.93}, "optB88-vdW": {"core_hours": 117.41}, "HSE06-D3(BJ)": {"core_hours": 36.08, "card_hours": 0.01}, "ωB97M-V": {"core_hours": 203.63, "card_hours": 0.02}, "searches, and other runs": {"core_hours": 400.56, "card_hours": 0.15}}}